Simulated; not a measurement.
{"pair": "P–Sr", "atomic_numbers": [15, 38], "series": ["Short-range repulsion between P and another atom", "Short-range repulsion between Sr and another atom"], "about": "The energy of two neutral atoms as they're pushed together, over that of the separate atoms in the same method. It sets how an ion scatters and slows in plasma etching, sputtering and implantation. Each value is that of the lowest electronic state found with the nuclei at rest. A real collision can be too fast to stay in that state, and can eject electrons, and in a solid the neighbours change the last few eV.", "method": "All-electron calculations in PySCF, spin-unrestricted, with scalar relativity (spin-free X2C), Gaussian nuclei, density fitting and no spin–orbit coupling. The basis is Dyall's uncontracted all-electron triple-zeta one, to which we added even-tempered diffuse functions, and d and f functions in its gaps. It has no counterpoise correction. Of the functionals, r²SCAN is the main one, and only ωB97M-V has a term for dispersion.", "search": "At each distance r²SCAN searched the spins and the numbers of filled σ, π, δ and φ orbitals, in the like double-zeta basis, with real orbitals and the symmetry C2v. It moved one electron at a time, tried the neighbouring distances' configurations and orbitals, and tried opposite spins on the two atoms. The other methods ranked up to twelve of its configurations within 2 eV of its lowest, in that basis. Its own lowest few and each of theirs were then run in the triple-zeta basis, where each method gives its lowest. They all start from r²SCAN's orbitals, so they can miss a state that it puts higher or lacks, as where Hartree–Fock would part the two spins further, or slide into another of the same symmetry. No solution's stability was tested, so one may be a saddle point, and too high. For each free atom, up to eight within 2 eV were run in every method. A d-block atom was also run from every high-spin filling of its s and d orbitals, and of their hybrids. Under about 100 eV, Hartree–Fock then made a like search of its own for the pair, and gives the lower of its two results. MP2 and CCSD(T) weren't run on that search's states.", "correlated_methods": "CCSD(T) is unrestricted MP2 in the triple-zeta basis, plus the difference between CCSD(T) and MP2 in the double-zeta one, without its highest empty orbitals. For the pair it's the lowest over the configurations that are lowest in r²SCAN, ωB97M-V or MP2. A run with an amplitude over 0.6 has broken down, and isn't counted, for the pair or for an atom. CCSD(T) also needs the same Hartree–Fock determinant in both bases. So under 100 eV it isn't given where a jump in the difference between their MP2 correlation energies suggests otherwise, as at about 0.2% of points. MP2 and CCSD(T) correlate the outer 15 of the 53 electrons, and are given only at distances where a gap still lies between those and the rest. In MP2 tests of four heavy pairs that freeze shallow shells, that raised the repulsion by up to 4% at 20 to 110 eV, and by up to 16% at a few eV.", "formulas": "ZBL, Kr–C and Molière aren't calculations of this pair. They're the general screened Coulomb formulas that simulators of sputtering and implantation use, with the last two on Firsov's screening length, as in SDTrimSP's manual (Mutzke et al., report IPP 2019-02).", "numerical_checks": "A sample of 89 pairs was searched again, about twice as widely. Atoms with open d shells are the hardest to search, and there is one such atom in 39 of those pairs, and two in 14. Of the sample's 1845 distances, the second search was over 0.05 eV lower at 5 (at worst by 0.08 eV, for Mg–La at 2.2 Å, or 4% of its energy of 2.11 eV), and the first at 4 (at worst by 0.12 eV, for Br–Zr at 2 Å, or 7.1% of its energy of -1.67 eV). At 24 test geometries of 12 pairs, a much finer grid, exact integrals on the same density, and dropping fewer nearly dependent functions each moved r²SCAN's repulsion by at most 0.004 eV, and at most 0.7%.", "lab_check": "This sort of pair hasn't been checked against measurements, which we have only for pairs of noble gases. Pairs of noble gases missed our check against 26 curves of 14 pairs, which were fitted to the scattering of fast beams between 1954 and 1974, and mostly come from one review (Leonas, Sov. Phys. Usp. 15, 266 (1973)). At the middles of those curves, from 0.4 to 78 eV, r²SCAN's closest approach is off by a mean 5.4% (the mark was 5%, the signed mean is +3.7% and the worst 13%), CCSD(T)'s by 5.4% and the ZBL formula's by 9.7%. In its changes between pairs, of a mean 0.61 Å, r²SCAN is off by 21% (the mark was a third), with the right sign in 219 of the 222 over 0.1 Å.", "doubts": ["Some of these results are doubtful; see the notes after them."], "free_atoms_in_r²SCAN": {"P": {"spin": 3, "highest_filled_level_eV": -6.68}, "Sr": {"spin": 0, "highest_filled_level_eV": -3.58}}, "energies_eV": [{"distance_Å": 0.2, "r²SCAN": 10581.8, "LDA": 10561.6, "PBE0": 10578.7, "ωB97M-V": 10583.7, "Hartree–Fock": 10599.5, "MP2": 10594.0, "CCSD(T)": 10595.3, "ZBL": 10348.0, "Kr–C": 10304.7, "Molière": 9996.5}, {"distance_Å": 0.25, "r²SCAN": 6503.5, "LDA": 6487.7, "PBE0": 6501.1, "ωB97M-V": 6505.3, "Hartree–Fock": 6516.3, "MP2": 6512.2, "CCSD(T)": 6513.2, "ZBL": 6399.8, "Kr–C": 6438.2, "Molière": 6373.2}, {"distance_Å": 0.3, "r²SCAN": 4235.5, "LDA": 4222.6, "PBE0": 4233.6, "ωB97M-V": 4237.1, "Hartree–Fock": 4246.0, "MP2": 4241.7, "CCSD(T)": 4242.7, "ZBL": 4188.0, "Kr–C": 4256.1, "Molière": 4338.5}, {"distance_Å": 0.35, "r²SCAN": 2913.5, "LDA": 2902.1, "PBE0": 2912.0, "ωB97M-V": 2915.1, "Hartree–Fock": 2923.4, "MP2": 2919.0, "CCSD(T)": 2920.1, "ZBL": 2857.8, "Kr–C": 2928.2, "Molière": 3091.8}, {"distance_Å": 0.4, "r²SCAN": 2100.0, "LDA": 2089.6, "PBE0": 2098.9, "ωB97M-V": 2101.6, "Hartree–Fock": 2110.7, "MP2": 2106.2, "CCSD(T)": 2107.2, "ZBL": 2014.9, "Kr–C": 2076.4, "Molière": 2276.8}, {"distance_Å": 0.45, "r²SCAN": 1552.6, "LDA": 1543.2, "PBE0": 1551.8, "ωB97M-V": 1554.1, "Hartree–Fock": 1564.1, "MP2": 1559.4, "CCSD(T)": 1560.4, "ZBL": 1458.7, "Kr–C": 1508.4, "Molière": 1717.2}, {"distance_Å": 0.5, "r²SCAN": 1145.0, "LDA": 1137.8, "PBE0": 1144.4, "ωB97M-V": 1146.4, "Hartree–Fock": 1152.8, "MP2": 1149.2, "CCSD(T)": 1150.0, "ZBL": 1079.1, "Kr–C": 1117.8, "Molière": 1318.4}, {"distance_Å": 0.6, "r²SCAN": 645.6, "LDA": 640.2, "PBE0": 645.4, "ωB97M-V": 646.5, "Hartree–Fock": 651.4, "MP2": 648.1, "CCSD(T)": 648.5, "ZBL": 621.7, "Kr–C": 644.2, "Molière": 807.1}, {"distance_Å": 0.7, "r²SCAN": 397.0, "LDA": 393.3, "PBE0": 397.2, "ωB97M-V": 398.4, "Hartree–Fock": 402.4, "MP2": 399.6, "CCSD(T)": 400.1, "ZBL": 377.3, "Kr–C": 390.5, "Molière": 511.3}, {"distance_Å": 0.8, "r²SCAN": 261.7, "LDA": 258.6, "PBE0": 261.9, "ωB97M-V": 263.0, "Hartree–Fock": 267.1, "MP2": 264.2, "CCSD(T)": 264.6, "ZBL": 237.9, "Kr–C": 246.0, "Molière": 331.5}, {"distance_Å": 0.9, "r²SCAN": 177.2, "LDA": 174.3, "PBE0": 177.4, "ωB97M-V": 178.2, "Hartree–Fock": 182.9, "MP2": 179.4, "CCSD(T)": 179.9, "ZBL": 154.6, "Kr–C": 159.7, "Molière": 218.6}, {"distance_Å": 1.0, "r²SCAN": 119.2, "LDA": 116.6, "PBE0": 119.3, "ωB97M-V": 120.0, "Hartree–Fock": 124.5, "MP2": 121.2, "CCSD(T)": 121.6, "ZBL": 102.9, "Kr–C": 106.1, "Molière": 146.0}, {"distance_Å": 1.1, "r²SCAN": 79.37, "LDA": 77.09, "PBE0": 79.47, "ωB97M-V": 80.09, "Hartree–Fock": 83.96, "MP2": 81.1, "CCSD(T)": 81.41, "ZBL": 69.89, "Kr–C": 71.72, "Molière": 98.52}, {"distance_Å": 1.2, "r²SCAN": 52.21, "LDA": 50.17, "PBE0": 52.24, "ωB97M-V": 52.76, "Hartree–Fock": 56.22, "MP2": 53.59, "CCSD(T)": 53.9, "ZBL": 48.33, "Kr–C": 49.18, "Molière": 67.04}, {"distance_Å": 1.3, "r²SCAN": 34.3, "LDA": 32.59, "PBE0": 34.37, "ωB97M-V": 34.82, "Hartree–Fock": 37.96, "MP2": 35.54, "CCSD(T)": 35.83, "ZBL": 33.95, "Kr–C": 34.1, "Molière": 45.93}, {"distance_Å": 1.4, "r²SCAN": 22.66, "LDA": 21.2, "PBE0": 22.77, "ωB97M-V": 23.15, "Hartree–Fock": 26.04, "MP2": 23.8, "CCSD(T)": 24.07, "ZBL": 24.2, "Kr–C": 23.86, "Molière": 31.66}, {"distance_Å": 1.5, "r²SCAN": 15.09, "LDA": 13.82, "PBE0": 15.23, "ωB97M-V": 15.57, "Hartree–Fock": 18.23, "MP2": 16.15, "CCSD(T)": 16.39, "ZBL": 17.48, "Kr–C": 16.81, "Molière": 21.94}, {"distance_Å": 1.6, "r²SCAN": 10.01, "LDA": 8.99, "PBE0": 10.23, "ωB97M-V": 10.53, "Hartree–Fock": 13.05, "MP2": 11.09, "CCSD(T)": 11.31, "ZBL": 12.78, "Kr–C": 11.92, "Molière": 15.27}, {"distance_Å": 1.8, "r²SCAN": 3.758, "LDA": 3.038, "PBE0": 4.067, "ωB97M-V": 4.436, "Hartree–Fock": 6.998, "MP2": 5.008, "CCSD(T)": 5.199, "ZBL": 7.07, "Kr–C": 6.072, "Molière": 7.478}, {"distance_Å": 2.0, "r²SCAN": 0.64, "LDA": 0.068, "PBE0": 0.949, "ωB97M-V": 1.304, "Hartree–Fock": 3.61, "MP2": 1.742, "CCSD(T)": 1.923, "ZBL": 4.064, "Kr–C": 3.139, "Molière": 3.709}, {"distance_Å": 2.2, "r²SCAN": -0.779, "LDA": -1.236, "PBE0": -0.47, "ωB97M-V": -0.17, "Hartree–Fock": 1.771, "MP2": 0.277, "CCSD(T)": 0.371, "ZBL": 2.412, "Kr–C": 1.641, "Molière": 1.858}, {"distance_Å": 2.4, "r²SCAN": -1.35, "LDA": -1.794, "PBE0": -1.073, "ωB97M-V": -0.762, "Hartree–Fock": 0.438, "MP2": -0.429, "CCSD(T)": -0.449, "ZBL": 1.469, "Kr–C": 0.866, "Molière": 0.939}], "closest_approach": {"about": "The turning point of a head-on collision with that energy in the centre-of-mass frame, by interpolating each method's energies.", "values": [{"energy_eV": 1, "distance_Å": {"r²SCAN": 1.967, "LDA": 1.919, "PBE0": 1.995, "ωB97M-V": 2.03, "Hartree–Fock": 2.296, "MP2": 2.083, "CCSD(T)": 2.103, "ZBL": 2.561, "Kr–C": 2.355, "Molière": 2.381}, "formulas'_errors_in_%_of_r²SCAN's_distance": {"ZBL": 30.2, "Kr–C": 19.7, "Molière": 21.1}, "of_the_methods_but_Hartree–Fock": {"spread_in_%_of_r²SCAN's_distance": 9.4, "against_ZBL": "all stop the atoms closer together"}}, {"energy_eV": 3, "distance_Å": {"r²SCAN": 1.837, "LDA": 1.802, "PBE0": 1.854, "ωB97M-V": 1.875, "Hartree–Fock": 2.057, "MP2": 1.905, "CCSD(T)": 1.918, "ZBL": 2.115, "Kr–C": 2.014, "Molière": 2.061}, "formulas'_errors_in_%_of_r²SCAN's_distance": {"ZBL": 15.1, "Kr–C": 9.6, "Molière": 12.2}, "of_the_methods_but_Hartree–Fock": {"spread_in_%_of_r²SCAN's_distance": 6.3, "against_ZBL": "all stop the atoms closer together"}}, {"energy_eV": 10, "distance_Å": {"r²SCAN": 1.6, "LDA": 1.576, "PBE0": 1.605, "ωB97M-V": 1.613, "Hartree–Fock": 1.685, "MP2": 1.627, "CCSD(T)": 1.633, "ZBL": 1.681, "Kr–C": 1.652, "Molière": 1.718}, "formulas'_errors_in_%_of_r²SCAN's_distance": {"ZBL": 5.1, "Kr–C": 3.2, "Molière": 7.4}, "of_the_methods_but_Hartree–Fock": {"spread_in_%_of_r²SCAN's_distance": 3.5, "against_ZBL": "all stop the atoms closer together"}}, {"energy_eV": 30, "distance_Å": {"r²SCAN": 1.332, "LDA": 1.319, "PBE0": 1.333, "ωB97M-V": 1.336, "Hartree–Fock": 1.362, "MP2": 1.342, "CCSD(T)": 1.344, "ZBL": 1.336, "Kr–C": 1.336, "Molière": 1.415}, "formulas'_errors_in_%_of_r²SCAN's_distance": {"ZBL": 0.3, "Kr–C": 0.3, "Molière": 6.2}, "of_the_methods_but_Hartree–Fock": {"spread_in_%_of_r²SCAN's_distance": 1.9, "against_ZBL": "they disagree on the sign"}}, {"energy_eV": 100, "distance_Å": {"r²SCAN": 1.043, "LDA": 1.037, "PBE0": 1.044, "ωB97M-V": 1.045, "Hartree–Fock": 1.056, "MP2": 1.048, "CCSD(T)": 1.049, "ZBL": 1.007, "Kr–C": 1.015, "Molière": 1.096}, "formulas'_errors_in_%_of_r²SCAN's_distance": {"ZBL": -3.5, "Kr–C": -2.7, "Molière": 5.0}, "of_the_methods_but_Hartree–Fock": {"spread_in_%_of_r²SCAN's_distance": 1.1, "against_ZBL": "all stop the atoms farther apart"}}, {"energy_eV": 300, "distance_Å": {"r²SCAN": 0.766, "LDA": 0.763, "PBE0": 0.766, "ωB97M-V": 0.767, "Hartree–Fock": 0.771, "MP2": 0.768, "CCSD(T)": 0.769, "ZBL": 0.749, "Kr–C": 0.756, "Molière": 0.824}, "formulas'_errors_in_%_of_r²SCAN's_distance": {"ZBL": -2.3, "Kr–C": -1.3, "Molière": 7.5}, "of_the_methods_but_Hartree–Fock": {"spread_in_%_of_r²SCAN's_distance": 0.7, "against_ZBL": "all stop the atoms farther apart"}}, {"energy_eV": 1000, "distance_Å": {"r²SCAN": 0.523, "LDA": 0.522, "PBE0": 0.523, "ωB97M-V": 0.523, "Hartree–Fock": 0.524, "MP2": 0.523, "CCSD(T)": 0.523, "ZBL": 0.513, "Kr–C": 0.519, "Molière": 0.555}, "formulas'_errors_in_%_of_r²SCAN's_distance": {"ZBL": -1.8, "Kr–C": -0.6, "Molière": 6.2}, "of_the_methods_but_Hartree–Fock": {"spread_in_%_of_r²SCAN's_distance": 0.3, "against_ZBL": "all stop the atoms farther apart"}}, {"energy_eV": 3000, "distance_Å": {"r²SCAN": 0.3458, "LDA": 0.3453, "PBE0": 0.3458, "ωB97M-V": 0.3459, "Hartree–Fock": 0.3463, "MP2": 0.3461, "CCSD(T)": 0.3461, "ZBL": 0.3434, "Kr–C": 0.3466, "Molière": 0.3547}, "formulas'_errors_in_%_of_r²SCAN's_distance": {"ZBL": -0.7, "Kr–C": 0.2, "Molière": 2.6}, "of_the_methods_but_Hartree–Fock": {"spread_in_%_of_r²SCAN's_distance": 0.2, "against_ZBL": "all stop the atoms farther apart"}}]}, "momentum_transfer_cross_section": {"about": "The classical scattering integral of 1 − cos θ over the impact area, at that energy in the centre-of-mass frame, by our own quadrature. A calculated curve counts only where it's positive, so the pair's attraction is left out. The nuclear stopping is the energy that the moving atom loses to one at rest, integrated over the impact area, and so is that area times half its loss in a head-on collision. It's for the elements' mean masses, and leaves out electronic stopping.", "values": [{"energy_eV": 100, "area_Å²": {"r²SCAN": 4.03, "LDA": 3.97, "PBE0": 4.02, "ωB97M-V": 4.03, "Hartree–Fock": 4.11, "MP2": 4.05, "CCSD(T)": 4.06, "ZBL": 3.8, "Kr–C": 3.85, "Molière": 4.44}, "formulas'_errors_in_%_of_r²SCAN's_area": {"ZBL": -5.6, "Kr–C": -4.3, "Molière": 10.2}, "nuclear_stopping": {"P on Sr": {"energy_in_the_laboratory_eV": 135, "eV_Å²": {"r²SCAN": 210.0, "ZBL": 198.0}}, "Sr on P": {"energy_in_the_laboratory_eV": 383, "eV_Å²": {"r²SCAN": 595.0, "ZBL": 561.0}}}}, {"energy_eV": 300, "area_Å²": {"r²SCAN": 2.34, "LDA": 2.32, "PBE0": 2.34, "ωB97M-V": 2.35, "Hartree–Fock": 2.37, "MP2": 2.35, "CCSD(T)": 2.36, "ZBL": 2.17, "Kr–C": 2.21, "Molière": 2.62}, "formulas'_errors_in_%_of_r²SCAN's_area": {"ZBL": -7.2, "Kr–C": -5.4, "Molière": 12.0}, "nuclear_stopping": {"P on Sr": {"energy_in_the_laboratory_eV": 406, "eV_Å²": {"r²SCAN": 367.0, "ZBL": 340.0}}, "Sr on P": {"energy_in_the_laboratory_eV": 1149, "eV_Å²": {"r²SCAN": 1040.0, "ZBL": 962.0}}}}, {"energy_eV": 1000, "area_Å²": {"r²SCAN": 1.11, "LDA": 1.1, "PBE0": 1.1, "ωB97M-V": 1.11, "Hartree–Fock": 1.11, "MP2": 1.11, "CCSD(T)": 1.11, "ZBL": 1.07, "Kr–C": 1.09, "Molière": 1.28}, "formulas'_errors_in_%_of_r²SCAN's_area": {"ZBL": -3.4, "Kr–C": -1.1, "Molière": 15.9}, "nuclear_stopping": {"P on Sr": {"energy_in_the_laboratory_eV": 1354, "eV_Å²": {"r²SCAN": 577.0, "ZBL": 558.0}}, "Sr on P": {"energy_in_the_laboratory_eV": 3829, "eV_Å²": {"r²SCAN": 1630.0, "ZBL": 1580.0}}}}, {"energy_eV": 3000, "area_Å²": {"r²SCAN": 0.521, "LDA": 0.519, "PBE0": 0.521, "ωB97M-V": 0.521, "Hartree–Fock": 0.523, "MP2": 0.522, "CCSD(T)": 0.522, "ZBL": 0.504, "Kr–C": 0.516, "Molière": 0.567}, "formulas'_errors_in_%_of_r²SCAN's_area": {"ZBL": -3.2, "Kr–C": -1.0, "Molière": 8.8}, "nuclear_stopping": {"P on Sr": {"energy_in_the_laboratory_eV": 4061, "eV_Å²": {"r²SCAN": 816.0, "ZBL": 790.0}}, "Sr on P": {"energy_in_the_laboratory_eV": 11487, "eV_Å²": {"r²SCAN": 2310.0, "ZBL": 2230.0}}}}]}, "electronic_states": {"about": "In r²SCAN. The screening is the energy as a share of the bare nuclei's repulsion. The spin is the excess of electrons with one spin over those with the other, or 2S. Where S² is well over S(S + 1), the determinant mixes several spin states, and its spin needn't be the true ground state's. Other methods' spins are given where their lowest configuration's differs. A dipole is positive if the second atom's end is. The next configuration's energy is over the lowest's, and is given only where one that was run lies within 1 eV. It has to differ in its numbers of σ, π, δ or φ electrons, or of doubly filled orbitals.", "values": [{"distance_Å": 0.2, "screening": 0.258, "electrons": "22 σ, 23 π, 8 δ", "spin": 1, "S²": 0.75, "highest_filled_level_eV": -4.54, "dipole_D": 0.69, "starts_tried": 7}, {"distance_Å": 0.25, "screening": 0.198, "electrons": "22 σ, 24 π, 7 δ", "spin": 1, "S²": 0.75, "highest_filled_level_eV": -6.06, "dipole_D": -1.23, "next_configuration_eV": 0.01, "starts_tried": 8}, {"distance_Å": 0.3, "screening": 0.155, "electrons": "22 σ, 23 π, 8 δ", "spin": 1, "S²": 0.75, "highest_filled_level_eV": -5.69, "dipole_D": -0.25, "next_configuration_eV": 0.47, "starts_tried": 8}, {"distance_Å": 0.35, "screening": 0.124, "electrons": "22 σ, 23 π, 8 δ", "spin": 1, "S²": 0.75, "highest_filled_level_eV": -4.54, "dipole_D": 0.05, "starts_tried": 8}, {"distance_Å": 0.4, "screening": 0.102, "electrons": "22 σ, 23 π, 8 δ", "spin": 1, "S²": 0.75, "highest_filled_level_eV": -3.73, "dipole_D": 0.49, "starts_tried": 9}, {"distance_Å": 0.45, "screening": 0.0851, "electrons": "22 σ, 23 π, 8 δ", "spin": 1, "S²": 0.75, "highest_filled_level_eV": -3.03, "dipole_D": 0.6, "starts_tried": 15}, {"distance_Å": 0.5, "screening": 0.0697, "electrons": "23 σ, 22 π, 8 δ", "spin": 3, "S²": 3.76, "highest_filled_level_eV": -4.42, "dipole_D": 2.01, "starts_tried": 17}, {"distance_Å": 0.6, "screening": 0.0472, "electrons": "24 σ, 21 π, 8 δ", "spin": 1, "S²": 0.75, "highest_filled_level_eV": -3.86, "dipole_D": 3.85, "spin_in_other_methods": {"Hartree–Fock": 3}, "next_configuration_eV": 0.07, "starts_tried": 19}, {"distance_Å": 0.7, "screening": 0.0339, "electrons": "24 σ, 22 π, 7 δ", "spin": 3, "S²": 3.76, "highest_filled_level_eV": -4.14, "dipole_D": 4.19, "next_configuration_eV": 0.96, "starts_tried": 19}, {"distance_Å": 0.8, "screening": 0.0255, "electrons": "24 σ, 22 π, 7 δ", "spin": 3, "S²": 3.76, "highest_filled_level_eV": -3.06, "dipole_D": 3.73, "next_configuration_eV": 0.03, "starts_tried": 22}, {"distance_Å": 0.9, "screening": 0.0194, "electrons": "24 σ, 24 π, 5 δ", "spin": 1, "S²": 0.75, "highest_filled_level_eV": -3.97, "dipole_D": 3.22, "spin_in_other_methods": {"Hartree–Fock": 3}, "next_configuration_eV": 0.27, "starts_tried": 18}, {"distance_Å": 1.0, "screening": 0.0145, "electrons": "24 σ, 24 π, 5 δ", "spin": 1, "S²": 0.75, "highest_filled_level_eV": -2.72, "dipole_D": 3.01, "starts_tried": 15}, {"distance_Å": 1.1, "screening": 0.0106, "electrons": "24 σ, 24 π, 5 δ", "spin": 1, "S²": 0.75, "highest_filled_level_eV": -1.94, "dipole_D": 3.13, "next_configuration_eV": 0.15, "starts_tried": 13}, {"distance_Å": 1.2, "screening": 0.00763, "electrons": "25 σ, 24 π, 4 δ", "spin": 1, "S²": 0.75, "highest_filled_level_eV": -2.84, "dipole_D": 1.11, "next_configuration_eV": 0.54, "starts_tried": 8}, {"distance_Å": 1.3, "screening": 0.00543, "electrons": "25 σ, 24 π, 4 δ", "spin": 1, "S²": 0.75, "highest_filled_level_eV": -2.88, "dipole_D": 1.39, "starts_tried": 8}, {"distance_Å": 1.4, "screening": 0.00387, "electrons": "25 σ, 24 π, 4 δ", "spin": 1, "S²": 0.75, "highest_filled_level_eV": -2.94, "dipole_D": 1.43, "starts_tried": 8}, {"distance_Å": 1.5, "screening": 0.00276, "electrons": "25 σ, 24 π, 4 δ", "spin": 1, "S²": 0.75, "highest_filled_level_eV": -3.01, "dipole_D": 1.02, "starts_tried": 8}, {"distance_Å": 1.6, "screening": 0.00195, "electrons": "25 σ, 24 π, 4 δ", "spin": 1, "S²": 0.75, "highest_filled_level_eV": -2.88, "dipole_D": 0.24, "starts_tried": 8}, {"distance_Å": 1.8, "screening": 0.000824, "electrons": "25 σ, 24 π, 4 δ", "spin": 1, "S²": 0.76, "highest_filled_level_eV": -3.33, "dipole_D": 4.07, "starts_tried": 11}, {"distance_Å": 2.0, "screening": 0.000156, "electrons": "25 σ, 24 π, 4 δ", "spin": 1, "S²": 0.76, "highest_filled_level_eV": -3.89, "dipole_D": 6.78, "starts_tried": 12}, {"distance_Å": 2.2, "screening": -0.000209, "electrons": "25 σ, 24 π, 4 δ", "spin": 1, "S²": 0.76, "highest_filled_level_eV": -3.55, "dipole_D": 8.73, "next_configuration_eV": 0.43, "starts_tried": 15}, {"distance_Å": 2.4, "screening": -0.000395, "electrons": "26 σ, 23 π, 4 δ", "spin": 1, "S²": 0.87, "highest_filled_level_eV": -3.67, "dipole_D": 7.38, "next_configuration_eV": 0.14, "starts_tried": 19}]}, "convergence_with_the_basis": [{"distance_Å": 0.35, "r²SCAN_eV": {"double_zeta": 2937.7, "triple_zeta": 2913.5, "quadruple_zeta": 2911.7}, "triple_over_quadruple_in_%": 0.1}, {"distance_Å": 0.8, "r²SCAN_eV": {"double_zeta": 263.7, "triple_zeta": 261.7, "quadruple_zeta": 261.2}, "triple_over_quadruple_in_%": 0.2}, {"distance_Å": 1.3, "r²SCAN_eV": {"double_zeta": 34.77, "triple_zeta": 34.3, "quadruple_zeta": 34.23}, "triple_over_quadruple_in_%": 0.2}, {"distance_Å": 1.8, "r²SCAN_eV": {"double_zeta": 3.898, "triple_zeta": 3.758, "quadruple_zeta": 3.727}, "triple_over_quadruple_in_%": 0.8}], "against_VASP": {"about": "How close VASP's PAW files can come. These are other runs than those above: r²SCAN without spin and with Fermi smearing of 0.3 eV, for the pair and its atoms, so that both codes treat spin and occupations alike. The values are free energies. VASP had its PBE-made files, a cubic box of 11 Å and the stated cutoff. Its error is against PySCF with all electrons, and includes those of its frozen cores, its overlapping spheres, its cutoff and its box, and that of PySCF's basis. The box's reached 3.5% in tests with Cs, at 3 eV. VASP's error is given as a percentage only where the all-electron repulsion is over 3 eV. A null is a run that didn't converge or finish, as VASP's may not where its spheres overlap far.", "values": [{"distance_Å": 0.8, "all_electrons_eV": 260.9, "VASP_eV": {"P and Sr_sv at 400 eV": 194.0, "P_h and Sr_sv_GW at 900 eV": 250.2}, "error_in_%": {"P and Sr_sv at 400 eV": -25.6, "P_h and Sr_sv_GW at 900 eV": -4.1}}, {"distance_Å": 0.9, "all_electrons_eV": 175.9, "VASP_eV": {"P and Sr_sv at 400 eV": 136.8, "P_h and Sr_sv_GW at 900 eV": 172.2}, "error_in_%": {"P and Sr_sv at 400 eV": -22.2, "P_h and Sr_sv_GW at 900 eV": -2.1}}, {"distance_Å": 1.0, "all_electrons_eV": 117.8, "VASP_eV": {"P and Sr_sv at 400 eV": 95.83, "P_h and Sr_sv_GW at 900 eV": 115.6}, "error_in_%": {"P and Sr_sv at 400 eV": -18.7, "P_h and Sr_sv_GW at 900 eV": -1.9}}, {"distance_Å": 1.1, "all_electrons_eV": 77.84, "VASP_eV": {"P and Sr_sv at 400 eV": 66.41, "P_h and Sr_sv_GW at 900 eV": 76.6}, "error_in_%": {"P and Sr_sv at 400 eV": -14.7, "P_h and Sr_sv_GW at 900 eV": -1.6}}, {"distance_Å": 1.2, "all_electrons_eV": 50.82, "VASP_eV": {"P and Sr_sv at 400 eV": 45.52, "P_h and Sr_sv_GW at 900 eV": 50.32}, "error_in_%": {"P and Sr_sv at 400 eV": -10.4, "P_h and Sr_sv_GW at 900 eV": -1.0}}, {"distance_Å": 1.3, "all_electrons_eV": 32.98, "VASP_eV": {"P and Sr_sv at 400 eV": 30.84, "P_h and Sr_sv_GW at 900 eV": 32.87}, "error_in_%": {"P and Sr_sv at 400 eV": -6.5, "P_h and Sr_sv_GW at 900 eV": -0.3}}, {"distance_Å": 1.4, "all_electrons_eV": 21.35, "VASP_eV": {"P and Sr_sv at 400 eV": 20.67, "P_h and Sr_sv_GW at 900 eV": 21.37}, "error_in_%": {"P and Sr_sv at 400 eV": -3.2, "P_h and Sr_sv_GW at 900 eV": 0.1}}, {"distance_Å": 1.5, "all_electrons_eV": 13.76, "VASP_eV": {"P and Sr_sv at 400 eV": 13.66, "P_h and Sr_sv_GW at 900 eV": 13.78}, "error_in_%": {"P and Sr_sv at 400 eV": -0.7, "P_h and Sr_sv_GW at 900 eV": 0.2}}, {"distance_Å": 1.6, "all_electrons_eV": 8.682, "VASP_eV": {"P and Sr_sv at 400 eV": 8.784, "P_h and Sr_sv_GW at 900 eV": 8.698}, "error_in_%": {"P and Sr_sv at 400 eV": 1.2, "P_h and Sr_sv_GW at 900 eV": 0.2}}, {"distance_Å": 1.8, "all_electrons_eV": 2.577, "VASP_eV": {"P and Sr_sv at 400 eV": 2.721, "P_h and Sr_sv_GW at 900 eV": 2.596}}, {"distance_Å": 2.0, "all_electrons_eV": -0.523, "VASP_eV": {"P and Sr_sv at 400 eV": -0.43, "P_h and Sr_sv_GW at 900 eV": -0.493}}]}, "notes_on_the_results": {"doubts": ["At 2.4 Å a coupled-cluster amplitude is over 0.25, so one determinant describes the pair poorly, and MP2 and CCSD(T) are less sure there."]}, "run_times": ["a free atom's levels in PySCF, in r²SCAN and then Hartree–Fock, to choose its frozen core, 2 runs (1 atoms): 3 s each on 16 vCPUs (AMD EPYC).", "all-electron runs of a free atom in PySCF: a search of its configurations in r²SCAN, and then LDA, PBE0, ωB97M-V, Hartree–Fock, MP2 and CCSD(T), 2 runs (1 atoms): 6 to 34 s each on 16 vCPUs (AMD EPYC).", "all-electron runs of the pair at each distance in PySCF: a search of its configurations in r²SCAN, and then LDA, PBE0, ωB97M-V, Hartree–Fock, MP2 and CCSD(T) (2 atoms): 1,893 s on 32 vCPUs (Intel Xeon).", "a search of the pair's configurations, in all-electron Hartree–Fock in PySCF (2 atoms): 690 s on 16 vCPUs (AMD EPYC).", "all-electron r²SCAN single points without spin in PySCF, of the pair and its atoms (2 atoms): 53 s on 16 vCPUs (AMD EPYC)."]}